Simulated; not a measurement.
{"formula": "Ca4MgSn3", "space_group": "I4/mcm", "property": "relaxed structure and formation energy", "method": {"name": "r²SCAN", "program": "dft", "known_error": "On alloys and other crystals with few anions or none in our tests, it missed measured formation enthalpies by 0.05 eV per atom and volumes by 1.5% on average. Its competing phases and elements may have used any of our builds. Put on one zero, their energies agreed within 0.13 meV per atom in nine of ten, but about one magnetic run in fifty ended in another state."}, "notes": ["A learned potential took the relaxation's first steps, and DFT finished it. No distortion of lower symmetry was looked for, except any that an order of spins or orbitals brings, so the crystal may be unstable against one.", "The values with spin–orbit coupling rest on a further run, with no atom moved. All the others leave it out.", "The hull is built from a list of measured and predicted phases of these elements, in the same method. Most of those were relaxed by a learned potential and then loosely by DFT, which in a few left the potential's cell as it was.", "The states at the Fermi level are averaged over about 0.1 eV.", "A label such as Sn1 counts that element's sites, in the structure's order.", "The formation energy is relative to fcc Ca, hcp Mg and grey Sn.", "Our list of phases has no other structure of this formula, so none was compared.", "The relaxed crystal is itself among the listed phases, one from the Materials Project.", "r²SCAN puts grey tin, the reference for Sn, about 0.1 eV per atom too far below white tin, the metal (against the real difference in Mehl et al., arXiv:2010.07168). So a metal's formation energy can be about 0.1 eV too high for each Sn atom, as our fit to measured intermetallics also finds, with a wide scatter. That changes its energy above the hull only where elemental Sn is a competing phase."], "values": {"formation_energy_eV_per_atom": -0.706, "energy_above_hull_meV_per_atom": 13, "cohesive_energy_eV_per_atom": 3.18, "band_gap_eV": 0.0, "states_at_fermi_level_per_eV_per_atom": 0.84, "unenhanced_sommerfeld_coefficient_mJ_per_K2_per_mol_of_atoms": 1.98, "density_g_per_cm3": 3.93, "volume_Å3_per_atom": 28.55, "magnetic_order": "none", "formation_energy_with_spin_orbit_eV_per_atom": -0.71, "band_gap_with_spin_orbit_eV": 0.0, "states_at_fermi_level_with_spin_orbit_per_eV_per_atom": 0.75, "dimensions_of_bonding": 3, "is_polar": false, "nearest_neighbours_Å": {"Mg–Mg": 3.02, "Sn–Sn": 3.02, "Mg–Sn": 3.03, "Ca–Sn": 3.24}, "neighbours": {"Ca": "6 Sn at 3.24 to 3.53 Å, 5 Ca (1 at 3.46, 2 at 3.65 and 2 at 3.82 Å) and 2 Mg at 3.92 Å", "Mg": "2 Mg at 3.02 Å, 4 Sn at 3.03 Å and 8 Ca at 3.92 Å", "Sn1": "2 Sn at 3.02 Å and 8 Ca at 3.24 Å", "Sn2": "2 Mg at 3.03 Å and 8 Ca (2 at 3.30, 2 at 3.37 and 4 at 3.53 Å)"}, "lowest_mixture_of_other_formulas": [{"formula": "Ca2Sn", "space_group": "Pnma", "share_of_atoms": 0.375, "formation_energy_eV_per_atom": -0.766, "structure_is_from": "the Materials Project"}, {"formula": "CaMgSn", "space_group": "Pnma", "share_of_atoms": 0.375, "formation_energy_eV_per_atom": -0.65, "structure_is_from": "the Materials Project"}, {"formula": "CaSn", "space_group": "Cmcm", "share_of_atoms": 0.25, "formation_energy_eV_per_atom": -0.75, "structure_is_from": "the Materials Project"}], "energy_above_that_mixture_meV_per_atom": 13}, "structure": {"cell": {"a": 12.296, "c": 6.042}, "sites": [["Ca", "16k", 0.0832, 0.2176, 0], ["Mg", "4b", 0, 0.5, 0.25], ["Sn", "4a", 0, 0, 0.25], ["Sn", "8h", 0.1512, 0.6512, 0]], "relaxed_in": "r²SCAN", "before_relaxation": {"source": "a calculated one from the Materials Project", "space_group": "I4/mcm", "cell": {"a": 12.371, "c": 6.052}, "sites": [["Ca", "16k", 0.0828, 0.2172, 0], ["Mg", "4b", 0, 0.5, 0.25], ["Sn", "4a", 0, 0, 0.25], ["Sn", "8h", 0.153, 0.653, 0]]}}, "notes_on_the_results": {"notes": ["No lower state came from starting with parallel or opposed spins. The first, coarse run had moments, which died in the relaxation."]}, "run_times": {"relaxation_and_ground_state": ["The learned potential PET-MAD, first guess at the structure, which DFT may not use (16 atoms): 8 s on 4 vCPUs (AMD EPYC).", "r²SCAN single point, 9 runs (16 atoms): from 11 s (81 k-points, light settings) to 52 s (81 k-points, spin-polarised, light settings) on 4 vCPUs, summing to 5.5 min.", "r²SCAN single point (32 atoms, 48 k-points, spin-polarised, light settings): 4 s on one H100 GPU.", "r²SCAN single point, 2 runs (spin-polarised, light settings): 17 s (32 atoms, 48 k-points) and 25 s (16 atoms, 81 k-points) on 16 vCPUs.", "r²SCAN relaxation (16 atoms, 81 k-points, spin-polarised, 5 steps): 70 s on 16 vCPUs (Intel Xeon).", "r²SCAN relaxation (16 atoms, 81 k-points, spin-polarised, 5 steps): 59 s on 4 vCPUs (AMD EPYC 9R45).", "r²SCAN single point with band energies (16 atoms, 160 k-points, bands at 82 k-points): 91 s on 4 vCPUs (Intel Xeon Platinum 8488C).", "r²SCAN single point with density of states (16 atoms, 45 k-points, 360-point k-mesh for the density of states): 43 s on 4 vCPUs (Intel Xeon 6975P-C).", "r²SCAN+SOC single point with density of states (16 atoms, 45 k-points, 360-point k-mesh for the density of states): 4 s on one H100 GPU.", "Together these used 65 vCPU-minutes and 8 s of an H100."]}}